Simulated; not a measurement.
{"formula": "Ca6Si2O", "space_group": "Fm-3m", "property": "electronic permittivity and Born charges", "method": {"name": "HSE06 perturbation theory, with the ions held, on the structure from r²SCAN", "program": "dft", "known_error": "In our tests of HSE06 on 19 crystals without moments, the electronic permittivity was typically 2% from the measured one, and at worst 35% too low."}, "notes": ["The indices and the reflectance, at normal incidence, hold well below the gap and above the vibrations, and the polarisability is by Clausius and Mossotti's relation.", "Tensors have x along a and y in the plane of a and b, and a Born tensor is that of the atom at its site's listed position, with a row for each direction of the field."], "caution": "Some of these results are doubtful; see the notes after them.", "values": {"electronic_permittivity": 13.6, "refractive_index": 3.69, "principal_refractive_indices": [3.688, 3.688, 3.688], "birefringence": 0.0, "reflectance_below_the_gap": 0.329, "electronic_polarisability_Å3_per_formula_unit": 41.8, "electronic_permittivity_tensor": [[13.6, 0, 0], [0, 13.6, 0], [0, 0, 13.6]], "born_charges_e": [{"site": "Ca", "mean": 1.98, "tensor": [[1.03, 0, 0], [0, 2.46, 0], [0, 0, 2.46]]}, {"site": "Si", "mean": -4.02}, {"site": "O", "mean": -3.85}]}, "structure": {"cell": {"a": 9.538}, "sites": [["Ca", "24e", 0.2462, 0, 0], ["Si", "8c", 0.25, 0.25, 0.25], ["O", "4a", 0, 0, 0]], "relaxed_in": "r²SCAN", "starting_structure": "a calculated one from the Alexandria database"}, "ground_state": {"method": "r²SCAN", "program": "dft", "energy_above_hull_meV_per_atom": 89, "magnetic_order": "none"}, "notes_on_the_results": {"notes": ["Where the gap without exact exchange is narrow or closed, as it is here, HSE06's electronic permittivity can be far off.", "The structure's stability wasn't tested in HSE06. In r²SCAN a vibration at Γ is imaginary, at 68i cm⁻¹.", "The remaining notes are on the crystal's structure and ground state.", "Another structure of this formula, one from Alexandria in space group P2_1/c, lies 22 meV per atom below the crystal.", "In r²SCAN, a gap as narrow as this crystal's is often half the real one, or less."]}, "run_times": {"this_property": ["HSE06 single point (9 atoms, 4×4×4 k-mesh): 10 s on 16 vCPUs (AMD EPYC).", "HSE06 DFPT permittivity and Born charges with their ground state (9 atoms, 4×4×4 k-mesh, 8×8×8 non-uniform k-mesh for the field's response in a reduced basis, 3×3×3 k-mesh for the exact exchange in that response): 3.9 min on 32 vCPUs (AMD EPYC).", "Together these used 2.1 vCPU-hours."]}}